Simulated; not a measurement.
{"formula": "BiI2Cl", "space_group": "C2/m", "property": "band gap", "method": {"name": "HSE06, without phonons or spin–orbit coupling, but for the values that name the coupling", "program": "dft", "known_error": "In our tests on 56 compounds of Tl, Pb or Bi, HSE06 without spin–orbit coupling missed the measured gap by 0.5 eV on average, and was usually too wide."}, "notes": ["HSE06's band edges were sought on its k-mesh, at points where the ground state's bands lie at or near their edges, and where its own levels pointed to a narrower gap. So a place that symmetry doesn't fix is usually taken from those bands, and is only rough.", "The change that spin–orbit coupling makes to the gap is from HSE06 made self-consistent with it.", "In our tests on 16 gaps under 4 eV, HSE06 with the coupling was 0.2 eV narrower than measured on average, and it can be 1 eV narrower in an ionic crystal.", "Coordinates of k are in the reciprocal axes of the conventional cell."], "values": {"band_gap_eV": 2.86, "gap_type": "indirect", "valence_top_at": "near k = (0.23, 0.01, 0.15)", "conduction_bottom_at": "zone-boundary point k = (0, 0, 0.5)", "least_direct_gap_eV": 2.98, "least_direct_gap_at": "near k = (0.24, 0.01, 0.19)", "band_gap_with_spin_orbit_eV": 1.87, "least_direct_gap_with_spin_orbit_eV": 2.06}, "structure": {"cell": {"a": 7.493, "b": 12.503, "c": 7.265, "beta": 109}, "sites": [["Bi", "4g", 0, 0.1635, 0], ["I", "8j", 0.2528, 0.1648, 0.7389], ["Cl", "4i", 0.2066, 0, 0.2276]], "relaxed_in": "r²SCAN+rVV10", "starting_structure": "a calculated one from the Open Quantum Materials Database"}, "ground_state": {"method": "r²SCAN+rVV10", "program": "dft", "energy_above_hull_meV_per_atom": 26, "band_gap_eV": 2.43, "band_gap_with_spin_orbit_eV": 1.52, "magnetic_order": "none"}, "run_times": {"this_property": ["HSE06 single point with band energies, 2 runs (8 atoms): 10 s (18 k-points, bands at 3 k-points) and 44 s (30 k-points, bands at 8 k-points) on 16 vCPUs.", "HSE06+SOC single point with band energies (8 atoms, 18 k-points, bands at 3 k-points): 59 s on 16 vCPUs (AMD EPYC).", "Together these used 30 vCPU-minutes."]}}